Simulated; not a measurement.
{"formula": "TlV3O6(SeO3)2", "space_group": "P6_3", "property": "lattice thermal conductivity", "of": {"temperature_K": 600}, "method": {"name": "the phonons' Boltzmann equation with three-phonon, four-phonon and isotope scattering, and wave-like tunnelling between branches, on forces from r²SCAN+rVV10", "program": "The DFT code, phono3py 4.13 and FourPhonon 1.3, with our own scripts for the force constants", "known_error": "In our test of r²SCAN near 300 K on 7 crystals with such strongly damped phonons, it was typically a factor of 1.4 from the measured value, and mostly too low."}, "notes": ["The conductivity is a mean over directions, for the perfect lattice as it is at 0 K, whether or not that survives to this temperature.", "The force constants were fitted to the forces in 48 randomly displaced supercells, with Born charges found by perturbation theory with r²SCAN.", "The strongest bonds set the cubic forces' share, which says little of a loosely held atom.", "The carriers' medians are weighted by the heat that each mode carries, and that of the free path needn't be the product of the other two. These medians follow whichever modes still carry the heat, so more scattering can raise them.", "The carriers' speed along a direction is only its part that way, and the figures that name no direction are of the mean.", "Branches are counted from the lowest at each wavevector.", "The phonons' mesh has 147 wavevectors, and a listed mode's share of the heat is that of all its equivalent wavevectors together. The modes nearest Γ also stand for the longer waves that the mesh misses, so their shares, and those of the lowest frequencies, depend on the mesh. The four-phonon rates are sampled at random, so the lifetime and share of a mode that is scattered mostly that way can be far off.", "Tunnelling between branches is in the conductivity, and is left out of the shares of the heat and of the medians.", "Wavevectors q are in the reciprocal axes of the conventional cell.", "The vibrations are calculated without spin–orbit coupling, which can shift them with such heavy atoms.", "The remaining notes are on the crystal's structure and ground state.", "In our tests on thirteen oxides of pentavalent V, the gap in r²SCAN was from 13% narrower than the measured one to 30% wider, and more often wider."], "caution": "Some of these results are doubtful; see the notes after them.", "values": {"conductivity_W_per_m_K": 0.93, "conductivity_by_axis_W_per_m_K": {"a": 1.1, "b": 1.1, "c": 0.51}, "isotopically_pure_conductivity_W_per_m_K": 0.94, "conductivity_in_100_nm_grains_W_per_m_K": 0.91, "conductivity_by_axis_within_one_100_nm_grain_W_per_m_K": {"a": 1.1, "b": 1.1, "c": 0.49}, "frequency_below_which_heat_is_carried_in_100_nm_grains_cm-1": {"50%": 121, "90%": 660}, "percent_of_heat_by_the_lowest_three_branches_in_100_nm_grains": 18, "lattice_thermal_diffusivity_mm2_per_s": 0.34, "isochoric_heat_capacity_MJ_per_m3_K": 2.78, "heat_carriers": {"median_free_path_nm": 1.4, "median_speed_km_per_s": 1.6, "median_lifetime_ps": 0.84, "percent_of_heat_capacity_that_carries_half_the_heat": 3.6}, "heat_carriers_along_the_best_direction": {"median_speed_km_per_s": 1.4, "median_lifetime_ps": 0.83, "percent_of_heat_capacity_that_carries_half_the_heat": 2.1}, "heat_carriers_along_the_worst_direction": {"median_speed_km_per_s": 1.0, "median_lifetime_ps": 1.2, "percent_of_heat_capacity_that_carries_half_the_heat": 0.46}, "frequency_below_which_heat_is_carried_cm-1": {"50%": 120, "90%": 514}, "percent_of_heat_by_frequency_cm-1": {"0 to 100": 43, "100 to 200": 33, "200 to 300": 7, "300 to 400": 4, "400 to 500": 2, "500 to 600": 1, "600 to 700": 1, "700 to 800": 3, "800 to 900": 3, "over 900": 4}, "percent_of_heat_by_branch": {"1": 11, "2": 9, "3": 1, "4": 0, "5": 0, "6": 0, "7 to 108": 78}, "modes_that_carry_the_most_heat": [{"branch": 1, "at": "q = (1/7, 0, 0)", "equivalent_wavevectors": 6, "frequency_cm-1": 16, "speed_km_per_s": 1.8, "lifetime_ps": 16, "percent_of_heat": 7.1}, {"branch": 2, "at": "q = (1/7, 0, 0)", "equivalent_wavevectors": 6, "frequency_cm-1": 19, "speed_km_per_s": 2.1, "lifetime_ps": 6.9, "percent_of_heat": 4.5}, {"branch": 2, "at": "q = (0, 0, 1/3)", "equivalent_wavevectors": 2, "frequency_cm-1": 19, "speed_km_per_s": 1.6, "lifetime_ps": 15, "percent_of_heat": 2.9}, {"branch": 1, "at": "q = (0, 0, 1/3)", "equivalent_wavevectors": 2, "frequency_cm-1": 19, "speed_km_per_s": 1.6, "lifetime_ps": 13, "percent_of_heat": 2.5}, {"branch": 15, "at": "q = (2/7, 1/7, 1/3)", "equivalent_wavevectors": 12, "frequency_cm-1": 122, "speed_km_per_s": 3.2, "lifetime_ps": 0.84, "percent_of_heat": 1.8}, {"branch": 2, "at": "q = (1/7, 0, 1/3)", "equivalent_wavevectors": 12, "frequency_cm-1": 24, "speed_km_per_s": 1.1, "lifetime_ps": 4.1, "percent_of_heat": 1.8}, {"branch": 15, "at": "q = (1/7, 2/7, 1/3)", "equivalent_wavevectors": 12, "frequency_cm-1": 121, "speed_km_per_s": 2.9, "lifetime_ps": 0.78, "percent_of_heat": 1.3}, {"branch": 16, "at": "q = (2/7, 1/7, 1/3)", "equivalent_wavevectors": 12, "frequency_cm-1": 124, "speed_km_per_s": 2.7, "lifetime_ps": 0.81, "percent_of_heat": 1.2}], "heat_capacity_weighted_anharmonic_linewidth_percent_of_frequency": 7.3, "that_linewidth_without_four_phonon_scattering_percent": 4.7, "cubic_forces_at_classical_thermal_displacements_percent_of_harmonic": 20, "four_phonon_percent_of_heat_carrying_phonons_scattering": 15, "tunnelling_percent_of_conductivity": 59}, "structure": {"cell": {"a": 7.06, "c": 11.287}, "sites": [["Tl", "2b", "1/3", "2/3", -0.0252], ["V", "6c", 0.1233, 0.3343, 0.3203], ["Se", "2a", 0, 0, 0.0951], ["Se", "2b", "1/3", "2/3", 0.551], ["O", "6c", 0.0797, 0.5396, 0.2942], ["O", "6c", 0.1179, 0.8656, 0.1615], ["O", "6c", 0.1239, 0.8707, 0.8541], ["O", "6c", 0.1983, 0.7828, 0.4856]], "relaxed_in": "r²SCAN+rVV10", "starting_structure": "a measured one from the Crystallography Open Database"}, "ground_state": {"method": "r²SCAN+rVV10", "program": "dft", "energy_above_hull_meV_per_atom": 0, "magnetic_order": "none"}, "notes_on_the_results": {"notes": ["The conductivity would be 10% higher without four-phonon scattering, and unchanged in the relaxation-time approximation.", "Our own correction for the longest sound waves, which phono3py's mesh samples poorly, gives 3% of the conductivity.", "The grains' walls are taken to scatter every phonon. The conductivity in grains includes 0.55 W/(m K) of tunnelling, which was calculated again with the walls' scattering added to the modes' widths. The values by axis within one grain include tunnelling.", "Tunnelling isn't calculated again for the mean values without four-phonon scattering and with one isotope of each element, but is held at 0.55 W/(m K).", "By the fitted force constants, the lowest optical mode at Γ is 30 cm⁻¹, moving the atoms mostly along c, with 71% of its kinetic energy on Tl and 12% on O; and the lowest mode of the waves that double the cell, at M, is 24 cm⁻¹, moving the atoms mostly along c, with 100% of its kinetic energy on Tl. Under 40 cm⁻¹ the fit can be off by tens of cm⁻¹, and can hide a weak instability. A mode can be low because its atoms are heavy, so these shares needn't show which atom is held most loosely.", "At 600 K its phonons are strongly damped. Heat then also shifts their frequencies, which is left out, and can change the value by a third or more.", "A separate calculation of its harmonic spectrum, by frozen waves, found no imaginary mode at its own wavevectors."]}, "run_times": {"this_property": ["Drawing of randomly displaced supercells: 2 s on 4 vCPUs (AMD EPYC).", "r²SCAN+rVV10 single point, 52 runs: from 7 s (108 atoms, 1 k-point) to 57 s (180 atoms, 4 k-points) on 16 vCPUs, summing to 20 min.", "r²SCAN DFPT permittivity and Born charges with their ground state (36 atoms, 48 k-points, further k-points of its own for the field's response): 53 s on 16 vCPUs (Intel Xeon).", "phono3py and FourPhonon, phonon Boltzmann transport with three-phonon scattering and randomly sampled four-phonon processes, after a fit of force constants to given forces (36 atoms, 147 three-phonon q-points): 4.8 min on 16 vCPUs (AMD EPYC).", "Together these used 6.8 vCPU-hours."]}}